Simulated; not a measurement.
{"formula": "Fe2AsTe3", "space_group": "Pm", "property": "orbital make-up of the electronic states", "method": {"name": "r²SCAN, with Löwdin's projections of the states", "program": "our DFT code", "known_error": "In our tests on 61 crystals, our DFT code and VASP agreed within 0.05 eV on a centre and 1 point on a share nine times in ten, but another choice of orbitals often changes a share by 10 to 60% of itself, and typically moves a centre by 0.1 eV, or by 0.3 for an early metal's d and 0.7 for a metal's p."}, "notes": ["Our DFT code projects the states on free atoms' orbitals, made orthogonal by Löwdin's method, and our own script averages over energy, so counts and shares are approximate.", "A shell's centre is the mean energy of the middle 80% of its filled states, over all its element's atoms, and its marks are the means around their 10% and 90% points. Its count includes its share of the bonds, so a formally empty shell has one too.", "Energies are from the Fermi level, and states are counted down to −12 eV, or −17 for As 4s, As 4p, Te 5s and Te 5p. A shell may have gaps between its marks, so its centre is a mean and needn't be a level. Weight in a distant band can pull a mark far out, and the centre too.", "Densities of states are of both spins, and are converged to about 5%, except beside narrow peaks and in dips. Those at the Fermi level are averaged over about 0.1 eV, so beside a steep edge they take in its tail.", "The rest of the states lies in shells that aren't named, such as most elements' outer s, or in no orbital, as between the atoms. Most metals' empty p shells aren't projected on, so their neighbours' counts and shares take in part of that weight.", "These states are calculated without spin–orbit coupling, which would split Te 5p.", "The remaining notes are on the crystal's structure and ground state.", "r²SCAN can give a metal moments that are too large, or that the real one lacks, and can choose the wrong order."], "structure": {"cell": {"a": 5.206, "b": 3.783, "c": 6.19, "beta": 90.5}, "sites": [["Fe", "1a", 0, 0, 0], ["Fe", "1b", 0.4781, 0.5, 0.4842], ["As", "1a", 0.2081, 0, 0.3459], ["Te", "1a", 0.7947, 0, 0.6218], ["Te", "1b", 0.2741, 0.5, 0.8567], ["Te", "1b", 0.7192, 0.5, 0.1302]], "relaxed_in": "r²SCAN", "starting_structure": "a calculated one from the Open Quantum Materials Database"}, "values": {"filled_shells": {"Fe 3d": {"electrons_per_atom": 7.0, "centre_eV": -1.9, "lower_mark_eV": -4.0, "upper_mark_eV": -0.7}, "As 4s": {"electrons_per_atom": 1.8, "centre_eV": -11.09, "lower_mark_eV": -13.0, "upper_mark_eV": -7.5}, "As 4p": {"electrons_per_atom": 3.6, "centre_eV": -3.37, "lower_mark_eV": -6.6, "upper_mark_eV": -1.4}, "Te 5s": {"electrons_per_atom": 1.8, "centre_eV": -12.08, "lower_mark_eV": -13.7, "upper_mark_eV": -8.1}, "Te 5p": {"electrons_per_atom": 4.1, "centre_eV": -3.97, "lower_mark_eV": -6.9, "upper_mark_eV": -1.5}}, "states_at_the_fermi_level_per_eV_per_atom": 0.18, "mean_states_per_eV_per_atom_in_ranges_from_the_fermi_level": {"−1.5 to 0 eV": 0.89, "−0.3 to 0 eV": 0.2, "0 to 0.3 eV": 0.2, "0 to 1.5 eV": 0.58}, "shares_at_the_fermi_level_percent": {"Fe 3d": 49, "Te 5p": 31, "As 4p": 12, "Te 5s": 2, "As 4s": 2, "the rest": 4}, "states_at_the_fermi_level_per_eV_per_atom_of_its_element": {"Fe 3d": 0.26, "As 4s": 0.022, "As 4p": 0.13, "Te 5s": 0.008, "Te 5p": 0.11}}, "ground_state": {"method": "r²SCAN", "program": "our DFT code", "energy_above_hull_meV_per_atom": 67, "magnetic_order": "ferrimagnetic"}, "notes_on_the_results": {"notes": ["Within 1.5 eV of the Fermi level the density of states, per eV and atom and averaged over about 0.1 eV, is highest (1.47) at −1.05 eV. Within 1.5 eV of the Fermi level it is lowest (0.18) at the Fermi level."]}, "run_times": {"this_property": ["Our DFT code, r²SCAN single point with density of states (6 atoms, 378 k-points, 2,431-point k-mesh for the density of states, spin-polarised): 2.1 min on 16 vCPUs (AMD EPYC)."]}}